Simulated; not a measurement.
{"formula": "Fe2PtCl8", "space_group": "C2/m", "property": "effective masses", "method": {"name": "r²SCAN+U+rVV10 without spin–orbit coupling or phonons, as the bare bands' conductivity masses, averaged over each edge's carriers at 300 K", "program": "The DFT code and BoltzTraP2 26.3.1"}, "notes": ["A carrier's mass is the harmonic mean over directions.", "The distance to the next band is the least at one k-point, among the states within 0.1 eV of the edge.", "Spin–orbit coupling on its heavy atoms can change the masses markedly.", "The moments are held in their order, which a real crystal may have lost at 300 K. Another order, even of nearly the same energy, can halve or double a heavy mass.", "Values are capped at 50 mₑ. A heavier mass is only rough, and the interpolation's noise can make it far too light.", "These masses can depend strongly on the U, and with the same U two codes differed by a quarter in one of our tests. Real carriers in such a crystal may hop as small polarons, which are left out.", "The remaining notes are on the crystal's structure and ground state.", "In our tests on five chlorides and bromides, the gap in r²SCAN with a U was up to 1.5 eV too narrow.", "With spin–orbit coupling a gap in r²SCAN+U+rVV10 is usually too narrow, so it needn't be nearer the real one than the gap without.", "r²SCAN+U+rVV10 can choose the wrong magnetic order, or give one to a crystal that really has none."], "caution": "Some of these results are doubtful; see the notes after them.", "structure": {"cell": {"a": 12.664, "b": 6.719, "c": 6.808, "beta": 92.22}, "sites": [["Fe", "4i", 0.1745, 0, 0.3149], ["Pt", "2a", 0, 0, 0], ["Cl", "4i", 0.2122, 0, 0.6273], ["Cl", "4i", 0.3059, 0, 0.1261], ["Cl", "8j", 0.0484, 0.2382, 0.231]], "relaxed_in": "r²SCAN+U+rVV10 (U = 2.5 eV on Fe)", "starting_structure": "a calculated one from the Alexandria database"}, "values": {"electron_mass_mₑ": 27, "electron_masses_by_direction_mₑ": {"along b": 13, "at 21° from the normal to the ab plane": 43, "at 7° from [10−1]": "over 50"}, "electron_density_of_states_mass_mₑ": 24, "effective_density_of_conduction_states_at_300_K_per_cm3": 2.9e+21, "distance_to_the_next_conduction_band_of_its_spin_eV": 0.0, "hole_mass_mₑ": 9.0, "hole_masses_by_direction_mₑ": {"at 3° from the normal to the ab plane": 3.9, "along b": 27, "at 3° from a": 28}, "hole_density_of_states_mass_mₑ": 12, "effective_density_of_valence_states_at_300_K_per_cm3": 1e+21, "distance_to_the_next_valence_band_of_its_spin_eV": 0.0}, "ground_state": {"method": "r²SCAN+U+rVV10", "program": "dft", "energy_above_hull_meV_per_atom": 134, "magnetic_order": "antiferromagnetic"}, "notes_on_the_results": {"notes": ["Electrons: 13.3 mₑ along b, 42.6 at 21° from the normal to the ab plane and 80 at 7° from [10−1], with a harmonic mean of 27.0. Their density-of-states mass, with all bands and valleys, is 23.6 mₑ. At the edge's own wavevector, the next band of its spin lies 0.05 eV higher. Among the states within 0.1 eV of the edge, that vertical distance falls to zero.", "The magnetic cell is twice as large as the crystal's primitive cell. That folds the bands, so the next band can be the same one, brought from another wavevector.", "The interpolation failed our checks on a uniform k-mesh of 96 points, so these masses are from one of 270, with any finer points near the band edges."], "on_the_method": {"known_error": "We have no test on magnets or on crystals of molecules or on bands as narrow as its electrons' and holes', whose masses depend strongly on the functional and the U, and whose real carriers often hop as small polarons."}}, "run_times": {"this_property": ["r²SCAN+U+rVV10 single point with band energies, 15 runs (22 atoms, 72 k-points, spin-polarised): from 30 s (bands at 2 k-points) to 4.5 min (bands at 320 k-points) on 16 vCPUs (Intel Xeon), summing to 28 min.", "BoltzTraP2, band interpolation and Boltzmann transport (22 atoms, 34 bands, 265 irreducible k-points): 8 s on 4 vCPUs (AMD EPYC).", "BoltzTraP2, band interpolation and Boltzmann transport (22 atoms, 34 bands, 1,144 irreducible k-points): 81 s on 32 vCPUs (AMD EPYC).", "Together these used 8.1 vCPU-hours."]}}